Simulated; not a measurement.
{"formula": "BaSr3Pt", "space_group": "I4mm", "property": "relaxed structure and formation energy", "method": {"name": "r²SCAN+rVV10", "program": "our DFT code", "known_error": "On layered crystals in our tests, it missed measured formation enthalpies by 0.08 eV per atom and volumes by 1.9% on average. Its competing phases and elements may have used any of our builds. Put on one zero, their energies agreed within 0.13 meV per atom in nine of ten, but about one magnetic run in fifty ended in another state."}, "notes": ["A learned potential took the relaxation's first steps, and DFT finished it. No distortion of lower symmetry was looked for, except any that an order of spins or orbitals brings, so the crystal may be unstable against one.", "The values with spin–orbit coupling rest on a further run, with no atom moved. All the others leave it out. In our tests on six compounds, our DFT code and VASP differed by 0.01 eV per atom on average in the coupling's effect on the formation energy.", "The hull is built from a list of measured and predicted phases of these elements, in the same method. Most of those were relaxed by a learned potential and then loosely by DFT, which in a few left the potential's cell as it was.", "In our tests the cohesive energies of 22 transition metals missed by 0.4 eV per atom on average, and a compound carries its elements' errors in proportion.", "The states at the Fermi level are averaged over about 0.1 eV.", "A label such as Sr1 counts that element's sites, in the structure's order.", "The formation energy is relative to bcc Ba, fcc Sr (ferromagnetic in r²SCAN+rVV10, unlike the real metal; the moments lower that metal by about 8 meV per Sr atom) and fcc Pt.", "Our list of phases has no other structure of this formula, so none was compared."], "caution": "Some of these results are doubtful; see the notes after them.", "values": {"formation_energy_eV_per_atom": -0.437, "energy_above_hull_meV_per_atom": 0, "cohesive_energy_eV_per_atom": 3.27, "band_gap_eV": 0.0, "states_at_fermi_level_per_eV_per_atom": 0.59, "unenhanced_sommerfeld_coefficient_mJ_per_K2_per_mol_of_atoms": 1.4, "density_g_per_cm3": 4.27, "volume_Å3_per_atom": 46.33, "magnetic_order": "none", "formation_energy_with_spin_orbit_eV_per_atom": -0.41, "band_gap_with_spin_orbit_eV": 0.0, "states_at_fermi_level_with_spin_orbit_per_eV_per_atom": 0.59, "dimensions_of_bonding": 2, "is_polar": true, "nearest_neighbours_Å": {"Sr–Pt": 2.96, "Ba–Pt": 3.02}, "neighbours": {"Ba": "1 Pt at 3.02 Å", "Sr1": "1 Pt at 2.96 Å", "Sr2": "2 Pt at 3.03 Å (179° apart)", "Pt": "5 Sr (1 at 2.96 and 4 at 3.03 Å) and 1 Ba at 3.02 Å"}, "lowest_mixture_of_other_formulas": [{"formula": "Sr6Pt", "space_group": "Pnma", "share_of_atoms": 0.509, "formation_energy_eV_per_atom": -0.323, "structure_is_from": "Alexandria"}, {"formula": "Ba2SrPt", "space_group": "Immm", "share_of_atoms": 0.4, "formation_energy_eV_per_atom": -0.539, "structure_is_from": "our own calculations"}, {"formula": "Sr7Pt3", "space_group": "Pnma", "share_of_atoms": 0.091, "formation_energy_eV_per_atom": -0.628, "structure_is_from": "the Materials Project"}], "energy_above_that_mixture_meV_per_atom": 0}, "structure": {"cell": {"a": 6.053, "c": 12.645}, "sites": [["Ba", "2a", 0, 0, 0], ["Sr", "2a", 0, 0, 0.4727], ["Sr", "4b", 0, 0.5, 0.2366], ["Pt", "2a", 0, 0, 0.239]], "relaxed_in": "r²SCAN+rVV10", "before_relaxation": {"source": "a calculated one from the Open Quantum Materials Database", "space_group": "I4mm", "cell": {"a": 6.083, "c": 12.427}, "sites": [["Ba", "2a", 0, 0, 0], ["Sr", "2a", 0, 0, 0.4862], ["Sr", "4b", 0, 0.5, 0.2434], ["Pt", "2a", 0, 0, 0.2473]]}}, "notes_on_the_results": {"notes": ["The strongest bonds, judged by their lengths, form layers, and the shortest contact between those is Ba–Sr at 4.29 Å.", "The relaxed crystal is itself among the listed phases, one from OQMD.", "No moments survive from a start with parallel spins.", "The Ba–Sr contact of 4.29 Å isn't counted as a bond, but is at most 5% longer than the mean of the bonds in the metals Ba and Sr, so the crystal's bonding may well be three-dimensional after all."]}, "run_times": {"relaxation_and_ground_state": ["The learned potential PET-MAD, first guess at the structure, which DFT may not use (5 atoms): 10 s on 4 vCPUs (AMD EPYC).", "Our DFT code, r²SCAN+rVV10 single point, 3 runs (5 atoms): from 7 s (147 k-points, light settings) to 16 s (36 k-points, spin-polarised) on 4 vCPUs (AMD EPYC), summing to 37 s.", "Our DFT code, r²SCAN+rVV10 relaxation (5 atoms, 144 k-points, 5 steps): 20 s on 4 vCPUs (AMD EPYC).", "Our DFT code, r²SCAN+rVV10 relaxation (5 atoms, 392 k-points, 4 steps): 11 s on 16 vCPUs (AMD EPYC).", "Our DFT code, r²SCAN+rVV10 single point with band energies (5 atoms, 200 k-points, bands at 112 k-points): 28 s on 4 vCPUs (AMD EPYC).", "Our DFT code, r²SCAN+rVV10 single point with density of states (5 atoms, 75 k-points, 600-point k-mesh for the density of states): 25 s on 4 vCPUs (AMD EPYC).", "Our DFT code, r²SCAN+rVV10+SOC single point with density of states (5 atoms, 75 k-points, 600-point k-mesh for the density of states): 31 s on 16 vCPUs (AMD EPYC).", "Together these used 19 vCPU-minutes."]}}